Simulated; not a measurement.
{"formula": "SnTa(PO4)3", "space_group": "R3c", "property": "effective masses", "method": {"name": "r²SCAN without spin–orbit coupling or phonons, as the bare bands' conductivity masses, averaged over each edge's carriers at 300 K", "program": "The DFT code and BoltzTraP2 26.3.1", "known_error": "We have no test on bands as narrow as its holes', whose masses depend strongly on the functional, and whose real carriers often hop as small polarons, while in our tests the electrons' masses of 12 semiconductors were 8% off HSE06's."}, "notes": ["A carrier's mass is the harmonic mean over directions.", "The distance to the next band is the least at one k-point, among the states within 0.1 eV of the edge.", "A density-of-states mass gives the effective density of states at 300 K, and can lie under the conductivity mass where a band isn't parabolic.", "Spin–orbit coupling on its heavy atoms can change the masses markedly.", "Coordinates of k are in the reciprocal axes of the conventional cell.", "The remaining notes are on the crystal's structure and ground state.", "In a wide-gap oxide of Ti, V, Nb, Ta, Mo or W, the gap in r²SCAN is typically 0 to 15% below the measured edge of absorption, by our tests."], "values": {"electron_mass_mₑ": 2.6, "electron_masses_by_direction_mₑ": {"in the ab plane": 2.7, "along c": 2.5}, "electron_density_of_states_mass_mₑ": 5.6, "effective_density_of_conduction_states_at_300_K_per_cm3": 3.3e+20, "conduction_bottom_at": "zone-boundary point k = (0, 0.5, 1)", "distance_to_the_next_conduction_band_eV": 0.03, "hole_mass_mₑ": 5.1, "hole_masses_by_direction_mₑ": {"in the ab plane": 4.4, "along c": 7.2}, "hole_density_of_states_mass_mₑ": 3.9, "effective_density_of_valence_states_at_300_K_per_cm3": 1.9e+20, "valence_top_at": "Γ", "distance_to_the_next_valence_band_eV": 0.03}, "structure": {"cell": {"a": 8.667, "c": 22.494}, "sites": [["Sn", "6a", 0, 0, -0.0002], ["Ta", "6a", 0, 0, 0.212], ["P", "18b", 0.002, 0.2861, 0.1046], ["O", "18b", 0.0377, 0.2012, 0.7609], ["O", "18b", 0.0401, 0.2094, 0.0498], ["O", "18b", 0.1566, 0.4716, 0.1138], ["O", "18b", 0.1674, 0.4683, 0.826]], "relaxed_in": "r²SCAN", "starting_structure": "a calculated one from the Materials Project"}, "ground_state": {"method": "r²SCAN", "program": "dft", "energy_above_hull_meV_per_atom": 0, "magnetic_order": "none"}, "run_times": {"this_property": ["r²SCAN single point with band energies, 5 runs (34 atoms, 25 k-points): from 13 s (bands at 19 k-points) to 2.7 min (bands at 320 k-points) on 16 vCPUs (AMD EPYC), summing to 8.1 min.", "BoltzTraP2, band interpolation and Boltzmann transport (34 atoms, 13 bands, 310 irreducible k-points): 5 s on 4 vCPUs (AMD EPYC).", "Together these used 2.2 vCPU-hours."]}}